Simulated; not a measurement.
{"formula": "Sc6Rh7Al16", "space_group": "Fm-3m", "property": "electric field gradients and quadrupole couplings", "method": {"name": "r²SCAN", "program": "dft", "known_error": "In our tests on 74 crystals, 83 quadrupole couplings of various elements lay typically 10% from the measured ones, and within 25% four times in five, though small ones can be far off."}, "notes": ["The gradients are for atoms at rest. Vzz is the tensor's principal value of largest size. A coupling is the size of eQVzz/h, for the isotope's tabulated quadrupole moment Q (Stone, IAEA, INDC(NDS)-0833, 2021). A site's number counts its element's sites in the structure's order."], "caution": "Some of these results are doubtful; see the notes after them.", "values": {"sites": {"Sc": {"Vzz_1e21_V_per_m2": 4.8, "asymmetry": 0.0, "isotope": "45Sc", "quadrupole_coupling_size_MHz": 25.6, "highest_NQR_line_MHz": 5.48}, "Rh1": {"Vzz_1e21_V_per_m2": 0.0}, "Rh2": {"Vzz_1e21_V_per_m2": 2.58, "asymmetry": 0.57}, "Al1": {"Vzz_1e21_V_per_m2": -0.25, "asymmetry": 0.0, "Vzz_axis": "along ⟨111⟩ (towards a neighbouring Rh)", "isotope": "27Al", "quadrupole_coupling_size_MHz": 0.898, "highest_NQR_line_MHz": 0.269}, "Al2": {"Vzz_1e21_V_per_m2": 2.16, "asymmetry": 0.0, "Vzz_axis": "along ⟨111⟩", "isotope": "27Al", "quadrupole_coupling_size_MHz": 7.64, "highest_NQR_line_MHz": 2.29}}}, "structure": {"cell": {"a": 12.3}, "sites": [["Sc", "24e", 0.2949, 0, 0], ["Rh", "4a", 0, 0, 0], ["Rh", "24d", 0, 0.25, 0.25], ["Al", "32f", 0.1197, 0.1197, 0.1197], ["Al", "32f", 0.3327, 0.3327, 0.3327]], "relaxed_in": "r²SCAN", "starting_structure": "a calculated one from the Materials Project"}, "ground_state": {"method": "r²SCAN", "program": "dft", "energy_above_hull_meV_per_atom": 4, "magnetic_order": "none"}, "notes_on_the_results": {"notes": ["By Löwdin's projections, Al1's p orbital along the axis of Vzz holds 0.73 electrons, and the two across it 0.79 each on average; Al2's p orbital along the axis of Vzz holds 0.80 electrons, and the two across it 0.81 each on average. These counts move charge from anions to cations, so they compare only between sites with like neighbours, and to about 0.03 electron. In our tests an imbalance of under 0.2 electron followed the gradient poorly.", "At Sc and Rh2, a coarser mesh of k-points may change the gradient by up to a quarter, or by 0.04 × 10²¹ V/m² where it is small."]}, "run_times": {"this_property": ["r²SCAN single point with electric field gradients (29 atoms, 6×6×6 k-mesh): 8 s on 16 vCPUs (AMD EPYC).", "r²SCAN single point with electric field gradients (29 atoms, 5×5×5 k-mesh): 16 s on 4 vCPUs (AMD EPYC).", "r²SCAN single point (29 atoms, 6×6×6 k-mesh): 13 s on 16 vCPUs (AMD EPYC).", "Together these used 6.7 vCPU-minutes."]}}